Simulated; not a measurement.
{"formula": "TaNbSe4", "space_group": "P-6m2", "property": "electric field gradients and quadrupole couplings", "method": {"name": "r²SCAN+rVV10", "program": "dft", "known_error": "In our tests on 74 crystals, none a known magnet or with a U, 83 quadrupole couplings lay typically 10% from the measured ones, but small ones can be far off, and in four salts with nearly degenerate d orbitals Fe's Mössbauer splittings were mostly 1.6 to 3 times too large."}, "notes": ["The gradients are for atoms at rest. Vzz is the tensor's principal value of largest size. A coupling is the size of eQVzz/h, for the isotope's tabulated quadrupole moment Q (Stone, IAEA, INDC(NDS)-0833, 2021). A site's number counts its element's sites in the structure's order.", "Spin–orbit coupling is left out, which can move the gradients at and beside Ta. In our tests it moved some heavy elements' by next to nothing, and Bi's in Bi₂Se₃ by over half.", "The remaining notes are on the crystal's structure and ground state.", "r²SCAN+rVV10 can choose the wrong magnetic order, or give one to a crystal that really has none."], "caution": "The crystal's structure or ground state is in some doubt; see the notes after the results.", "values": {"sites": {"Ta": {"Vzz_1e21_V_per_m2": -18.0, "asymmetry": 0.04, "isotope": "181Ta", "quadrupole_coupling_size_MHz": 1381, "highest_NQR_line_MHz": 296}, "Nb": {"Vzz_1e21_V_per_m2": -7.84, "asymmetry": 0.05, "Vzz_axis": "along c", "isotope": "93Nb", "quadrupole_coupling_size_MHz": 60.6, "highest_NQR_line_MHz": 10.1}, "Se1": {"Vzz_1e21_V_per_m2": -6.22, "asymmetry": 0.03}, "Se2": {"Vzz_1e21_V_per_m2": -6.72, "asymmetry": 0.03}}}, "structure": {"cell": {"a": 3.461, "c": 12.892}, "sites": [["Ta", "1a", 0, 0, 0], ["Nb", "1b", 0, 0, 0.5], ["Se", "2h", "1/3", "2/3", 0.129], ["Se", "2i", "2/3", "1/3", 0.3704]], "relaxed_in": "r²SCAN+rVV10", "starting_structure": "a guess, made by putting other elements into another crystal's structure, and relaxing or resizing it with learned potentials"}, "ground_state": {"method": "r²SCAN+rVV10", "program": "dft", "energy_above_hull_meV_per_atom": 0, "magnetic_order": "antiferromagnetic"}, "notes_on_the_results": {"notes": ["By Löwdin's projections, Nb's d orbitals hold 4.08 electrons, and dxy + dx²−y² − (dxz + dyz)/2 − dz² is −0.04, with z along the axis of Vzz. These counts move charge from anions to cations, so they compare only between sites with like neighbours, and to about 0.03 electron. A positive imbalance makes Vzz more positive, but uneven p orbitals, which aren't counted, often outweigh it.", "The gradients are those of the magnetic state, whose order, uneven filling of the orbitals or slight distortion can give a site a gradient or an asymmetry that the structure's symmetry forbids. Where it makes a site's atoms differ, the largest is given. Vzz runs from −7.84 to −7.49 at Nb, from −18.0 to −17.3 at Ta, from −6.22 to −5.83 at Se1 and from −6.72 to −6.04 at Se2. An NQR line leaves out the hyperfine field of that order, which would split it.", "The remaining notes are on the crystal's structure and ground state.", "In its magnetic order, a distortion shifts atoms by up to 0.01 Å, which is averaged out in the structure that is given.", "Calculated moments can open a gap as narrow as this crystal's in one that is really a metal, as r²SCAN's do in TaSe₂, though a real gap may also be wider."]}, "run_times": {"this_property": ["r²SCAN+rVV10 single point with electric field gradients (24 atoms, 192 k-points, spin-polarised): 4.7 min on 16 vCPUs (AMD EPYC).", "r²SCAN+rVV10 single point (24 atoms, 192 k-points, spin-polarised): 5.1 min on 16 vCPUs (AMD EPYC).", "Together these used 2.6 vCPU-hours."]}}